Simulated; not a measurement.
{"formula": "NiMnFeO4", "space_group": "Imma", "property": "phonon spectrum", "method": {"name": "harmonic phonons by finite displacements in r²SCAN+U", "program": "Our DFT code for the forces and phonopy 4.13 for the interpolation, with our own scripts for the force constants and sums", "known_error": "In our tests of r²SCAN, 11 of 136 crystals with a measured structure had an imaginary mode, and in 7 crystals whose lowest mode was at 20i to 73i cm⁻¹, VASP's lay within 9 cm⁻¹ of it."}, "notes": ["The force constants are from frozen waves at 5 distinct wavevectors, on a superlattice that is at least 11 Å across.", "The zone's boundary is listed only where a wave doubles the cell.", "The forces are those of its calculated ferrimagnetic order at 0 K.", "The dispersion's lines are in the reciprocal axes of the conventional cell, and run from Γ up to the wave that doubles the primitive cell. A point with * is interpolated, which is least sure for the lowest branches, and can make a real mode imaginary. Without the LO–TO splitting, its longitudinal modes may be too low at ζ = 0, and any interpolated point is less sure.", "A negative frequency is an imaginary one.", "Wavevectors q are in the reciprocal axes of the conventional cell.", "The remaining notes are on the crystal's structure and ground state.", "In our tests on oxides, the gap in r²SCAN with a U missed measured ones by 0.5 eV on average, and was about as often too wide as too narrow.", "r²SCAN+U can choose the wrong magnetic order, or give one to a crystal that really has none."], "caution": "Some of these results are doubtful; see the notes after them.", "values": {"has_imaginary_modes": true, "most_imaginary_frequency_cm-1": -226, "most_imaginary_at": "q = (0, 0, 1)", "highest_frequency_cm-1": 699, "optical_frequencies_at_gamma_cm-1": [-213, -52, 151, 169, 181, 188, 188, 204, 208, 209, 236, 242, 265, 325, 329, 345, 347, 348, 369, 375, 381, 386, 389, 397, 399, 431, 457, 458, 484, 513, 533, 534, 561, 565, 570, 582, 616, 674, 693], "frequencies_at_zone_boundary_cm-1": {"q = (0, 0, 1)": [-226, -110, 138, 142, 144, 150, 189, 196, 198, 200, 209, 213, 257, 258, 260, 285, 285, 291, 308, 328, 341, 342, 369, 378, 412, 413, 420, 428, 448, 458, 464, 472, 498, 498, 551, 563, 563, 615, 622, 650, 673, 676], "q = (1/2, 0, 1/2)": [-221, 104, 106, 128, 157, 158, 176, 198, 201, 215, 219, 235, 243, 245, 260, 261, 291, 306, 338, 341, 357, 373, 378, 379, 392, 400, 411, 416, 426, 452, 454, 487, 521, 532, 554, 555, 575, 614, 617, 621, 681, 691], "q = (0, 1/2, 1/2)": [-90, -46, 104, 129, 154, 159, 186, 190, 215, 216, 218, 235, 243, 250, 261, 273, 290, 307, 311, 326, 333, 355, 374, 375, 386, 400, 408, 424, 430, 452, 468, 495, 504, 530, 542, 543, 566, 587, 629, 656, 675, 690], "q = (1/2, 1/2, 0)": [126, 126, 134, 134, 176, 176, 203, 203, 208, 208, 215, 215, 242, 242, 282, 282, 304, 304, 320, 320, 352, 352, 390, 390, 397, 397, 415, 415, 435, 435, 480, 480, 527, 527, 548, 548, 577, 577, 652, 652, 666, 666]}, "dispersion_cm-1": {"(ζ, 0, 0)": {"ζ = 0": [-213, -52, 0, 0, 0, 151, 169, 181, 188, 188, 204, 208, 209, 236, 242, 265, 325, 329, 345, 347, 348, 369, 375, 381, 386, 389, 397, 399, 431, 457, 458, 484, 513, 533, 534, 561, 565, 570, 582, 616, 674, 693], "ζ = 1/2*": [-221, 103, 107, 142, 168, 173, 182, 184, 193, 204, 208, 212, 233, 245, 274, 291, 298, 307, 310, 340, 359, 374, 376, 378, 392, 398, 408, 438, 446, 450, 457, 477, 517, 519, 540, 558, 567, 610, 615, 641, 661, 692], "ζ = 1": [-226, -110, 138, 142, 144, 150, 189, 196, 198, 200, 209, 213, 257, 258, 260, 285, 285, 291, 308, 328, 341, 342, 369, 378, 412, 413, 420, 428, 448, 458, 464, 472, 498, 498, 551, 563, 563, 615, 622, 650, 673, 676]}, "(0, ζ, 0)": {"ζ = 0": [-213, -52, 0, 0, 0, 151, 169, 181, 188, 188, 204, 208, 209, 236, 242, 265, 325, 329, 345, 347, 348, 369, 375, 381, 386, 389, 397, 399, 431, 457, 458, 484, 513, 533, 534, 561, 565, 570, 582, 616, 674, 693], "ζ = 1/2*": [-107, 46, 108, 155, 158, 168, 182, 184, 189, 201, 216, 232, 237, 251, 273, 288, 292, 302, 302, 327, 328, 348, 381, 388, 392, 392, 417, 426, 428, 451, 474, 490, 500, 527, 543, 547, 567, 581, 610, 653, 664, 696], "ζ = 1": [-226, -110, 138, 142, 144, 150, 189, 196, 198, 200, 209, 213, 257, 258, 260, 285, 285, 291, 308, 328, 341, 342, 369, 378, 412, 413, 420, 428, 448, 458, 464, 472, 498, 498, 551, 563, 563, 615, 622, 650, 673, 676]}, "(0, 0, ζ)": {"ζ = 0": [-213, -52, 0, 0, 0, 151, 169, 181, 188, 188, 204, 208, 209, 236, 242, 265, 325, 329, 345, 347, 348, 369, 375, 381, 386, 389, 397, 399, 431, 457, 458, 484, 513, 533, 534, 561, 565, 570, 582, 616, 674, 693], "ζ = 1/2*": [-222, -94, 76, 82, 144, 166, 166, 171, 176, 207, 208, 220, 225, 226, 266, 276, 315, 329, 334, 334, 342, 350, 375, 379, 380, 394, 407, 429, 442, 443, 454, 486, 500, 528, 548, 561, 583, 584, 620, 631, 663, 694], "ζ = 1": [-226, -110, 138, 142, 144, 150, 189, 196, 198, 200, 209, 213, 257, 258, 260, 285, 285, 291, 308, 328, 341, 342, 369, 378, 412, 413, 420, 428, 448, 458, 464, 472, 498, 498, 551, 563, 563, 615, 622, 650, 673, 676]}}, "density_of_states": {"bin_width_cm-1": 40, "percent_of_modes": [0, 1, 3, 6, 9, 9, 7, 7, 7, 10, 8, 5, 4, 7, 5, 3, 5, 2], "percent_imaginary": 2.4}, "mean_frequency_cm-1": null, "zero_point_energy_meV_per_atom": null, "vibrational_entropy_J_per_K_mol_atoms": null, "isochoric_heat_capacity_J_per_K_mol_atoms": null}, "structure": {"cell": {"a": 5.935, "b": 6.049, "c": 8.116}, "sites": [["Ni", "4c", 0.25, 0.25, 0.25], ["Mn", "4a", 0, 0, 0], ["Fe", "4e", 0, 0.25, 0.6341], ["O", "8h", 0, 0.0137, 0.2338], ["O", "8i", 0.2381, 0.25, 0.9977]], "relaxed_in": "r²SCAN+U (U = 2.4 eV on Ni, 1.7 eV on Mn and 2.5 eV on Fe)", "starting_structure": "a calculated one from the Materials Project"}, "ground_state": {"method": "r²SCAN+U", "program": "our DFT code", "energy_above_hull_meV_per_atom": 4, "magnetic_order": "ferrimagnetic"}, "notes_on_the_results": {"notes": ["With so small a gap the electrons are smeared by 0.15 eV, as a metal's are, which can put some of them across it.", "The band gap in r²SCAN+U is too small for Born charges, so the LO–TO splitting is left out near Γ, and the top of each band of modes may be too low. So may the highest frequency, and any gap between the bands may be too wide or not be real.", "There are imaginary modes at 4 of the 5 wavevectors that were calculated. The lowest calculated mode is 226i cm⁻¹ at the zone-boundary point q = (0, 0, 1). It has 100% of its kinetic energy on O, and moves the atoms mostly along b. O moves furthest. So the crystal would distort at 0 K, unless zero-point motion prevents it. Heat can make such a structure stable, which harmonic phonons can't show.", "The sums over the modes don't count as values, since they need every mode to be real. With every imaginary mode, which is 2.3% of all, taken as a real one of the same size, the sums over the zone give a mean frequency of 360 cm⁻¹, a zero-point energy of 66.9 meV per atom, and at 298 K an entropy of 17.8 and a heat capacity of 19.1 J/(K·mol of atoms)."]}, "run_times": {"this_property": ["Our DFT code, r²SCAN+U single point, 66 runs (spin-polarised): from 14 s (14 atoms, 360 k-points) to 2.4 min (28 atoms, 180 k-points) on 16 vCPUs (AMD EPYC), summing to 93 min.", "phonopy, phonon spectrum and thermal properties from given force constants (14 atoms): 3 s on 4 vCPUs (AMD EPYC).", "phonopy, phonon density of states from given force constants (14 atoms): 2 s on 4 vCPUs (AMD EPYC).", "phonopy, phonon dispersion from given force constants (14 atoms): 1 s on 4 vCPUs (AMD EPYC).", "Together these used 25 vCPU-hours."]}}